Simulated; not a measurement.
{"formula": "Co3Ir", "space_group": "I4/mmm", "property": "band gap", "method": {"name": "HSE06, without phonons or spin–orbit coupling", "program": "dft", "known_error": "In our tests HSE06 closed several narrow gaps, of up to 0.3 eV, and an optical one of 0.75 eV. A zero can also be false where the real crystal has a lower symmetry."}, "notes": ["The remaining notes are on the crystal's structure and ground state.", "r²SCAN puts the magnetic metals Cr, Fe and Co too low in energy beside many of their compounds, so one that has been made can seem unstable, most of all where that element is among its competing phases.", "The magnetic orders were compared without spin–orbit coupling, which is strong on Ir, and can change which is lowest.", "r²SCAN can give a metal moments that are too large, or that the real one lacks, and can choose the wrong order."], "caution": "The crystal's structure or ground state is in some doubt; see the notes after the results.", "values": {"band_gap_eV": 0.0}, "structure": {"cell": {"a": 3.649, "c": 7.231}, "sites": [["Co", "2a", 0, 0, 0], ["Co", "4d", 0, 0.5, 0.25], ["Ir", "2b", 0, 0, 0.5]], "relaxed_in": "r²SCAN", "starting_structure": "a calculated one from the Alexandria database"}, "ground_state": {"method": "r²SCAN", "program": "dft", "energy_above_hull_meV_per_atom": 27, "band_gap_eV": 0.0, "band_gap_with_spin_orbit_eV": 0.0, "magnetic_order": "ferromagnetic"}, "notes_on_the_results": {"notes": ["Neither spin has a gap at the Fermi level in HSE06.", "The remaining notes are on the crystal's structure and ground state.", "Another structure of this formula, one built by analogy with a form of Mn₃Ir, in space group P6_3/mmc, lies 11 meV per atom below the crystal."]}, "run_times": {"this_property": ["HSE06 single point with band energies (4 atoms, 432 k-points, bands at 8 k-points, spin-polarised): 21 s on 16 vCPUs (AMD EPYC).", "HSE06 single point (4 atoms, 432 k-points, spin-polarised): 17 s on 16 vCPUs (Intel Xeon).", "Together these used 10 vCPU-minutes."]}}